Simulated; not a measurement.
{"formula": "Fe4Ni15Cu", "space_group": "P4/mmm", "property": "orbital make-up of the electronic states", "method": {"name": "r²SCAN, with Löwdin's projections of the states", "program": "our DFT code", "known_error": "In our tests on 61 crystals, our DFT code and VASP agreed within 0.05 eV on a centre and 1 point on a share nine times in ten, but another choice of orbitals often changes a share by 10 to 60% of itself, and typically moves a centre by 0.1 eV, or by 0.3 for an early metal's d and 0.7 for a metal's p."}, "notes": ["Our DFT code projects the states on free atoms' orbitals, made orthogonal by Löwdin's method, and our own script averages over energy, so counts and shares are approximate.", "A shell's centre is the mean energy of the middle 80% of its filled states, over all its element's atoms, and its marks are the means around their 10% and 90% points. Its count includes its share of the bonds, so a formally empty shell has one too.", "Energies are from the Fermi level, and states are counted down to −12 eV. A shell may have gaps between its marks, so its centre is a mean and needn't be a level. Weight in a distant band can pull a mark far out, and the centre too.", "Densities of states are of both spins, and are converged to about 5%, except beside narrow peaks and in dips. Those at the Fermi level are averaged over about 0.1 eV, so beside a steep edge they take in its tail.", "The rest of the states lies in shells that aren't named, such as most elements' outer s, or in no orbital, as between the atoms. Most metals' empty p shells aren't projected on, so their neighbours' counts and shares take in part of that weight.", "The remaining notes are on the crystal's structure and ground state.", "r²SCAN puts the magnetic metals Cr, Fe and Co too low in energy beside many of their compounds, so one that has been made can seem unstable, most of all where that element is among its competing phases.", "r²SCAN can give a metal moments that are too large, or that the real one lacks, and can choose the wrong order."], "structure": {"cell": {"a": 3.511, "c": 17.534}, "sites": [["Fe", "2g", 0, 0, 0.1979], ["Fe", "2g", 0, 0, 0.3996], ["Ni", "1c", 0.5, 0.5, 0], ["Ni", "2e", 0, 0.5, 0.5], ["Ni", "2h", 0.5, 0.5, 0.2002], ["Ni", "2h", 0.5, 0.5, 0.3999], ["Ni", "4i", 0, 0.5, 0.1006], ["Ni", "4i", 0, 0.5, 0.2997], ["Cu", "1a", 0, 0, 0]], "relaxed_in": "r²SCAN", "starting_structure": "a calculated one from the Alexandria database"}, "values": {"filled_shells": {"Fe 3d": {"electrons_per_atom": 6.6, "centre_eV": -3.76, "lower_mark_eV": -5.5, "upper_mark_eV": -1.4}, "Ni 3d": {"electrons_per_atom": 8.8, "centre_eV": -2.4, "lower_mark_eV": -4.4, "upper_mark_eV": -0.9}, "Cu 3d": {"electrons_per_atom": 9.7, "centre_eV": -3.06, "lower_mark_eV": -4.5, "upper_mark_eV": -1.3}}, "states_at_the_fermi_level_per_eV_per_atom": 0.62, "mean_states_per_eV_per_atom_in_ranges_from_the_fermi_level": {"−1.5 to 0 eV": 1.37, "−0.3 to 0 eV": 0.56, "0 to 0.3 eV": 0.73, "0 to 1.5 eV": 0.88}, "shares_at_the_fermi_level_percent": {"Ni 3d": 72, "Fe 3d": 9, "Cu 3d": 3, "the rest": 16}, "states_at_the_fermi_level_per_eV_per_atom_of_its_element": {"Fe 3d": 0.28, "Ni 3d": 0.59, "Cu 3d": 0.32}}, "ground_state": {"method": "r²SCAN", "program": "our DFT code", "energy_above_hull_meV_per_atom": 8, "magnetic_order": "ferromagnetic"}, "notes_on_the_results": {"notes": ["Within 1.5 eV of the Fermi level the density of states, per eV and atom and averaged over about 0.1 eV, is highest (2.96) at the lower end of that range. Within 1.5 eV of the Fermi level it is lowest (0.47) at the upper end of that range."]}, "run_times": {"this_property": ["Our DFT code, r²SCAN single point with density of states (20 atoms, 300 k-points, 1,444-point k-mesh for the density of states, spin-polarised): 2.7 min on 16 vCPUs (Intel Xeon)."]}}